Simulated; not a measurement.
{"formula": "U4CoGa12", "space_group": "Im-3m", "property": "orbital make-up of the electronic states", "method": {"name": "r²SCAN, with Löwdin's projections of the states", "program": "our DFT code", "known_error": "In our tests on 61 crystals, our DFT code and VASP agreed within 0.05 eV on a centre and 1 point on a share nine times in ten, but another choice of orbitals often changes a share by 10 to 60% of itself, and typically moves a centre by 0.1 eV, or by 0.3 for an early metal's d and 0.7 for a metal's p."}, "notes": ["Our DFT code projects the states on free atoms' orbitals, made orthogonal by Löwdin's method, and our own script averages over energy, so counts and shares are approximate.", "A shell's centre is the mean energy of the middle 80% of its filled states, over all its element's atoms, and its marks are the means around their 10% and 90% points. Its count includes its share of the bonds, so a formally empty shell has one too.", "Energies are from the Fermi level, and states are counted down to −12 eV, or −17 for U 6d, Ga 4s and Ga 4p. A shell may have gaps between its marks, so its centre is a mean and needn't be a level. Weight in a distant band can pull a mark far out, and the centre too.", "In reality the 5f states of U are much changed by spin–orbit coupling and by correlation, which are left out, so their figures are only a rough guide.", "Densities of states are of both spins, and are converged to about 5%, except beside narrow peaks and in dips. Those at the Fermi level are averaged over about 0.1 eV, so beside a steep edge they take in its tail.", "The rest of the states lies in shells that aren't named, such as most elements' outer s, or in no orbital, as between the atoms. Most metals' empty p shells aren't projected on, so their neighbours' counts and shares take in part of that weight.", "The d shell of U is wide enough to take in part of the neighbours' states, so its weight in the filled states and at the Fermi level can be too high.", "The remaining notes are on the crystal's structure and ground state.", "A partly filled 5f shell has several states in r²SCAN, and a calculation can end in one that is up to 0.1 eV per atom above the lowest, with another gap and another ranking of the magnetic orders. In our tests, r²SCAN's volumes for metals with moments on uranium ran from 4% too small to 7% too large.", "DFT can miss strong correlation in the 5f bands of uranium, so the real states at the Fermi level may be quite different.", "r²SCAN can give a metal moments that are too large, or that the real one lacks, and can choose the wrong order."], "caution": "The crystal's structure or ground state is in some doubt; see the notes after the results.", "values": {"filled_shells": {"U 6d": {"electrons_per_atom": 3.1, "centre_eV": -3.09, "lower_mark_eV": -7.1, "upper_mark_eV": -0.8}, "U 5f": {"electrons_per_atom": 2.9, "centre_eV": -0.82, "lower_mark_eV": -2.0, "upper_mark_eV": -0.3}, "Co 3d": {"electrons_per_atom": 8.0, "centre_eV": -1.55, "lower_mark_eV": -2.9, "upper_mark_eV": -0.5}, "Ga 4s": {"electrons_per_atom": 1.0, "centre_eV": -6.18, "lower_mark_eV": -9.2, "upper_mark_eV": -3.1}, "Ga 4p": {"electrons_per_atom": 1.8, "centre_eV": -3.07, "lower_mark_eV": -7.7, "upper_mark_eV": -0.9}}, "states_at_the_fermi_level_per_eV_per_atom": 0.27, "mean_states_per_eV_per_atom_in_ranges_from_the_fermi_level": {"−1.5 to 0 eV": 0.85, "−0.3 to 0 eV": 0.47, "0 to 0.3 eV": 0.34, "0 to 1.5 eV": 0.99}, "shares_at_the_fermi_level_percent": {"U 5f": 45, "Ga 4p": 22, "U 6d": 20, "Co 3d": 9, "Ga 4s": 3, "the rest": 2}, "states_at_the_fermi_level_per_eV_per_atom_of_its_element": {"U 6d": 0.22, "U 5f": 0.5, "Co 3d": 0.39, "Ga 4s": 0.011, "Ga 4p": 0.084}}, "structure": {"cell": {"a": 8.551}, "sites": [["U", "8c", 0.25, 0.25, 0.25], ["Co", "2a", 0, 0, 0], ["Ga", "12d", 0.25, 0, 0.5], ["Ga", "12e", 0.2816, 0, 0]], "relaxed_in": "r²SCAN", "starting_structure": "a calculated one from the Materials Project"}, "ground_state": {"method": "r²SCAN", "program": "our DFT code", "energy_above_hull_meV_per_atom": 0, "magnetic_order": "antiferromagnetic"}, "notes_on_the_results": {"notes": ["Within 1.5 eV of the Fermi level the density of states, per eV and atom and averaged over about 0.1 eV, is highest (1.69) at −0.80 eV. It stays above half of that from −0.97 to −0.43 eV. Within 1.5 eV of the Fermi level it is lowest (0.27) at the Fermi level.", "The remaining notes are on the crystal's structure and ground state.", "The ground state's moments on uranium are the spins alone, without the orbital moments that spin–orbit coupling brings. The real moments on uranium, and their order, may be quite different, and in many such metals they vanish."]}, "run_times": {"this_property": ["Our DFT code, r²SCAN single point with density of states (34 atoms, 4×4×4 k-mesh, 8×8×8 k-mesh for the density of states, spin-polarised): 99 s on 16 vCPUs (AMD EPYC)."]}}